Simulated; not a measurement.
{"formula": "AgMgNiF6", "space_group": "C2/c", "property": "relaxed structure and formation energy", "method": {"name": "r²SCAN+U (U = 2.4 eV on Ni)", "program": "dft", "known_error": "On oxides and halides with a U in our tests, it missed measured formation enthalpies by 0.03 eV per atom and volumes by 1% on average. Its competing phases and elements may have used one too. Put on one zero, their energies agreed within 0.13 meV per atom in nine of ten, but about one magnetic run in fifty ended in another state."}, "notes": ["A learned potential took the relaxation's first steps, and DFT finished it. No distortion of lower symmetry was looked for, except any that an order of spins or orbitals brings, so the crystal may be unstable against one.", "The hull is built from a list of measured and predicted phases of these elements, in the same method. Most of those were relaxed by a learned potential and then loosely by DFT, which in a few left the potential's cell as it was.", "The energies of the metals with a U, and of O₂, F₂ and Cl₂, each have a shift that is fitted to measured formation enthalpies.", "In our tests on fluorides of Cr and Co, the method favoured the metal's higher valence by about 0.2 eV per metal atom, which bears on the energy above the hull.", "A label such as F1 counts that element's sites, in the structure's order.", "The formation energy is relative to fcc Ag, hcp Mg, Ni's fitted energy and F₂'s fitted energy.", "Our list of phases has no other structure of this formula, so none was compared.", "r²SCAN+U can choose the wrong magnetic order, or give one to a crystal that really has none."], "caution": "Some of these results are doubtful; see the notes after them.", "structure": {"cell": {"a": 5.15, "b": 9.064, "c": 9.491, "beta": 92.06}, "sites": [["Ag", "4a", 0, 0, 0], ["Mg", "4e", 0, 0.3154, 0.25], ["Ni", "4e", 0, 0.6491, 0.25], ["F", "8f", 0.1566, 0.4826, 0.3625], ["F", "8f", 0.1797, 0.1557, 0.366], ["F", "8f", 0.1903, 0.1999, 0.8585]], "relaxed_in": "r²SCAN+U (U = 2.4 eV on Ni)", "before_relaxation": {"source": "a calculated one from the Alexandria database", "space_group": "P-31c", "cell": {"a": 5.292, "c": 9.439}, "sites": [["Ag", "2b", 0, 0, 0], ["Mg", "2c", "1/3", "2/3", 0.25], ["Ni", "2d", "2/3", "1/3", 0.25], ["F", "12i", 0.0024, 0.3563, 0.1369]]}}, "values": {"formation_energy_eV_per_atom": -2.456, "energy_above_hull_meV_per_atom": 45, "band_gap_eV": 0.52, "gap_is_direct": false, "least_direct_gap_eV": 0.55, "density_g_per_cm3": 4.57, "volume_Å3_per_atom": 12.3, "magnetic_order": "ferrimagnetic", "kind_of_order_is_decided_in_this_method": false, "net_moment_μB_per_formula_unit": 1.0, "dimensions_of_bonding": 3, "is_polar": false, "nearest_neighbours_Å": {"Mg–F": 1.93, "Ni–F": 1.96, "Ag–F": 2.13}, "neighbours": {"Ag": "6 F (2 at 2.13, 2 at 2.17 and 2 at 2.48 Å) [AgF₆ octahedron, uneven bonds]", "Mg": "6 F (2 at 1.93, 2 at 2.01 and 2 at 2.02 Å) [MgF₆ octahedron, angles 82 to 95°]", "Ni": "6 F (2 at 1.96, 2 at 2.00 and 2 at 2.02 Å) [NiF₆ octahedron, angles 82 to 96°]", "F1": "1 Ni at 2.00 Å, 1 Mg at 2.01 Å and 1 Ag at 2.17 Å", "F2": "1 Ni at 2.02 Å, 1 Mg at 2.02 Å and 1 Ag at 2.13 Å", "F3": "1 Mg at 1.93 Å, 1 Ni at 1.96 Å and 1 Ag at 2.48 Å"}, "shortest_distances_of_other_pairs_Å": {"Mg–Ni": 2.98, "Ag–Ni": 3.69, "Ag–Mg": 3.72}, "lowest_mixture_of_other_formulas": [{"formula": "AgF2", "space_group": "Pbca", "share_of_atoms": 0.333, "formation_energy_eV_per_atom": -1.342, "structure_is_from": "the Materials Project"}, {"formula": "MgF2", "space_group": "P4_2/mnm", "share_of_atoms": 0.333, "formation_energy_eV_per_atom": -3.849, "structure_is_from": "the Materials Project"}, {"formula": "NiF2", "space_group": "P4_2/mnm", "share_of_atoms": 0.333, "formation_energy_eV_per_atom": -2.309, "structure_is_from": "the Materials Project"}], "energy_above_that_mixture_meV_per_atom": 45}, "notes_on_the_results": {"notes": ["The crystal's relaxation began in space group P-31c with 18 atoms in the primitive cell, and didn't keep that symmetry.", "Through its 6 F, Ag shares corners with 6 Mg and 6 Ni. Through its 6 F, Mg shares edges with 3 Ni, and corners with 6 Ag. Through its 6 F, Ni shares edges with 3 Mg, and corners with 6 Ag.", "The magnetic order is undecided, since the lowest states are too close to rank with confidence.", "The gap depends on the order: in r²SCAN+U and on the same k-points, another state, with opposed spins and no net moment, has a gap that is 0.16 eV wider.", "Occupations of the d shells' natural orbitals, out of 1 for each spin, with U = 2.4 eV on Ni: Ni, majority 1.00 × 2, 0.99 × 2, 0.98 and minority 1.00 × 3, 0.12, 0.10.", "The band gap is indirect, from a point near k = (0.35, 0, −0.4) to a point near k = (0.36, 0, 0.28). At their nearest, the two edges' k-points lie 0.22 Å⁻¹ apart. Both edges of the gap belong to the majority spin. The least direct gap within one spin lies at a point near k = (0.35, 0, 0.43). Here k is in the reciprocal axes of the conventional cell.", "The crystal has moments on Ag, which has no U, and in our tests on such compounds the gap in r²SCAN+U was typically a third of HSE06's."]}, "run_times": {"relaxation_and_ground_state": ["The learned potential PET-OMat, first guess at the structure, which DFT may not use (18 atoms): 9 s on 4 vCPUs (AMD EPYC).", "r²SCAN+U single point, 7 runs (18 atoms): from 14 s (144 k-points, light settings) to 35 s (144 k-points, spin-polarised, light settings) on 4 vCPUs (AMD EPYC), summing to 2.3 min.", "r²SCAN+U single point, 19 runs (spin-polarised): from 9 s (18 atoms, 75 k-points, light settings) to 99 s (36 atoms, 72 k-points, light settings) on 16 vCPUs (AMD EPYC), summing to 9.3 min.", "r²SCAN+U search for the lowest filling of the orbitals (18 atoms, 12 k-points, spin-polarised, light settings): 33 s on 4 vCPUs (AMD EPYC).", "r²SCAN+U relaxation, 6 runs (spin-polarised): from 20 s (18 atoms, 196 k-points, 6 steps) to 2.4 min (36 atoms, 90 k-points, 15 steps) on 16 vCPUs (AMD EPYC), summing to 7.9 min.", "r²SCAN+U single point with band energies, 2 runs (18 atoms, 160 k-points, spin-polarised): 19 s (bands at 33 k-points) and 31 s (bands at 182 k-points) on 16 vCPUs (AMD EPYC).", "Together these used 5.0 vCPU-hours."]}}